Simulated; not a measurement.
{"formula": "BiCd2O2(AsO4)", "space_group": "Cmc2_1", "property": "Bader charges", "method": {"name": "r²SCAN, with Bader's analysis of the density", "program": "our DFT code", "known_error": "In our tests on over 100 crystals, our DFT code's and VASP's mean charges of an element differed by 0.01 e in the median, and by about 0.3 e at most, in perchlorates, where our DFT code's match a calculation with all the electrons."}, "notes": ["A Bader charge is not an oxidation state: in a salt it's usually smaller, and in an alloy it also counts how the atoms share the space.", "Our own script averages the atoms' charges, and gives any maximum of the density on a bond between two like atoms of a non-metal or metalloid to those atoms.", "The values leave out spin–orbit coupling."], "values": {"mean_charges_e": {"Bi": 1.92, "Cd": 1.37, "As": 2.76, "O": -1.24}, "mean_basin_volumes_Å3": {"Bi": 20.0, "Cd": 14.7, "As": 8.0, "O": 14.0}}, "structure": {"cell": {"a": 8.658, "b": 11.981, "c": 5.462}, "sites": [["Bi", "4a", 0, 0.0943, 0], ["Cd", "8b", 0.1961, 0.3961, 0.0049], ["As", "4a", 0, 0.3172, 0.5444], ["O", "4a", 0, 0.3212, 0.2327], ["O", "4a", 0, 0.444, 0.6856], ["O", "8b", 0.1544, 0.0021, 0.2596], ["O", "8b", 0.1609, 0.2537, 0.6526]], "relaxed_in": "r²SCAN", "starting_structure": "a calculated one from the Materials Project"}, "ground_state": {"method": "r²SCAN", "program": "our DFT code", "energy_above_hull_meV_per_atom": 0, "magnetic_order": "none"}, "notes_on_the_results": {"notes": ["The remaining notes are on the crystal's structure and ground state.", "Without spin–orbit coupling, a wide gap in r²SCAN of an oxide of Bi is typically within about 10% of the measured edge of absorption."]}, "run_times": {"this_property": ["Our DFT code, r²SCAN single point with Bader charges (20 atoms, 175 k-points): 16 s on 16 vCPUs (AMD EPYC)."]}}